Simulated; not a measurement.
{"material": "amorphous SiO₂/largely crystalline HfO₂ with an oxide layer of 50% Ce and 50% Dy", "family": "dipole layers between amorphous silica and largely crystalline hafnia", "design": {"dopant": "Ce", "codopant": "Dy", "share": 50}, "added_cations_1e14_per_cm2": {"Ce": 3.63, "Dy": 3.63}, "method": "Learned potentials made this structure. NEP89 quenched the two films, and PET-MAD relaxed them, and then, with every mass set to 25 u, melted the middle of the stack at 5000 K, held it at 3200 K for 4.5 ps, cooled it to 1400 K in 9 ps and then to 100 K, and relaxed it. r²SCAN in our DFT code at 500 eV (PAW, Γ point, dipole correction) then relaxed it for up to 12 steps, towards 0.12 eV/Å. Atoms tagged 0 stayed where the potentials put them, and those tagged 2 moved as one body. The undoped stacks' and crystalline oxides' values were calculated beforehand in our DFT code, with the same PAW files. A threshold shift is the vacuum step of a blank, which is the same stack with a layer of HfO₂, less this stack's. The learned potential is poor for open 4f shells, so it melted Y in place of Dy, and only the DFT relaxation tells the two apart. There Dy is trivalent, with its 4f electrons held in the core, so their levels are left out of the gap.", "check_against_measurements": "This method missed its check: for six elements, differences between mean shifts were 0.32 V off, where 0.25 was allowed and predicting no change gives 0.44. That supports a large change's direction, and not its size. The other quantities are unchecked. No measured shift was compared for Ce. Measured with Dy alone, in other stacks: about −0.25 V from a 1 nm cap, of which an unknown share reached the interface (Van Elshocht et al., Journal of Vacuum Science and Technology B 27, 209, 2009).", "limits": "There is no silicon channel, gate metal or fixed charge, and the layer was put at the interface by hand. The potentials have no explicit long-range electrostatics. PET-MAD's energies favour large dipoles more than r²SCAN's do, so it probably exaggerates differences between layers. The slab's free faces can set its gap. The melt's height is fixed by an assumed volume for each oxide, which the added thickness mostly repeats.", "note": "This is one small glass. Its step scatters from glass to glass by 0.6 to 1.2 V, depending on the layer, so only the mean of many is a prediction. A state's shares are as our DFT code divides it among the atoms, and another division would give other shares.", "caution": "Some of these results are doubtful; see the notes after them.", "zero_of_the_shifts": "The blank only adds HfO₂ to HfO₂, which should shift nothing, yet its vacuum step lies 0.26 ± 0.05 V from that of the stack with no layer, for an unknown cause. So the zero of these shifts is unsure by about that much, and those from the blank were mostly more negative than the measured ones.", "threshold_shift_of_all_cells_V": {"mean": -0.493, "standard_error": 0.064, "cells": 121, "mean_from_the_stack_with_no_layer": -0.224}, "r2SCAN": {"vacuum_step_hafnia_less_silica_eV": -0.838, "slab_gap_eV": 0.731, "highest_filled_state_shares": {"O": 0.94, "Si": 0.0, "Hf": 0.05, "Ce": 0.0, "Dy": 0.0}, "lowest_empty_state_shares": {"O": 0.03, "Si": 0.0, "Hf": 0.0, "Ce": 0.97, "Dy": 0.0}, "threshold_shift_V": -0.939, "largest_force_left_eV_per_angstrom": 0.313, "dopants": {"Ce": {"effective_coordination_number": 4.15, "oxygen_bond_angstrom": 2.171, "share_of_its_oxygens_on_Si": 0.88, "share_of_its_oxygens_on_Hf": 0.19}, "Dy": {"effective_coordination_number": 5.18, "oxygen_bond_angstrom": 2.251, "share_of_its_oxygens_on_Si": 0.58, "share_of_its_oxygens_on_Hf": 0.58}}, "Si_O_Si_bridges": 35, "oxygens_on_one_Si": 26, "O_O_bonds": 0}, "structure_from_the_learned_potentials": {"cell_angstrom": [10.5, 10.5, 30.0], "elements": "O O Si O Si Si Si O O O O Si O O O O O O O Si O Si O Si O Si Si O O Si O Si O O O O O Si O O Si O Si Si O O Si O O O O Si Si O O O Si O Si O O O O O O O O Si O Si Si O O O O O Hf O O Hf Hf Hf O O Hf O O O O O Hf O O Hf Hf Hf Hf O O O O O Hf O Hf O O O Hf O O O O O O O Hf Hf Hf Hf Hf O Hf Hf O O O O O O Hf O O Hf O O O Hf O O Hf O O O Ce O Ce O O O Ce O Dy O O Dy O Dy Dy O O O Ce O O O", "tags": "1010111001001001011010101001001001000011101110100000010011100111011000101121211111112112222112121211112112212112222211111121211111112111122111111111111111111111111111", "positions_angstrom": [[8.985, 2.839, 10.975], [4.858, 1.587, 7.735], [5.276, 2.046, 10.922], [4.294, 5.002, 6.813], [9.897, 3.793, 11.915], [10.282, 9.869, 13.801], [6.046, 7.198, 14.096], [9.667, 4.363, 6.218], [8.791, 8.791, 8.361], [10.429, 8.3, 14.203], [9.619, 6.216, 7.881], [8.195, 3.984, 6.838], [5.794, 0.842, 11.832], [8.882, 0.385, 5.266], [7.023, 5.058, 6.482], [10.007, 2.496, 16.264], [2.601, 3.229, 6.002], [2.997, 8.49, 11.02], [3.874, 1.545, 10.136], [2.325, 1.642, 6.102], [3.425, 9.752, 14.556], [7.65, 1.052, 6.112], [4.056, 6.211, 10.997], [9.894, 7.629, 8.617], [0.116, 8.887, 16.708], [5.708, 5.776, 7.07], [1.197, 8.036, 6.342], [6.766, 5.846, 13.425], [0.794, 8.129, 7.939], [0.125, 5.529, 6.787], [4.762, 3.378, 11.679], [8.999, 10.402, 8.367], [2.305, 1.253, 7.706], [5.656, 8.077, 12.795], [0.942, 1.291, 5.36], [7.701, 0.554, 7.664], [5.988, 5.991, 8.658], [3.509, 1.893, 8.612], [7.031, 8.412, 10.393], [7.557, 4.864, 10.706], [5.875, 1.28, 16.801], [0.524, 9.231, 5.489], [7.61, 4.497, 13.868], [3.195, 7.232, 10.022], [0.651, 3.18, 12.71], [8.339, 3.732, 8.435], [2.526, 0.57, 14.057], [3.242, 3.494, 8.622], [4.696, 9.592, 7.178], [5.389, 7.23, 6.408], [7.774, 2.646, 6.059], [4.857, 0.524, 6.477], [4.173, 8.086, 7.086], [6.538, 2.464, 9.949], [3.883, 7.493, 8.58], [3.593, 0.827, 5.494], [7.83, 3.467, 9.96], [1.837, 6.349, 9.808], [0.621, 6.423, 10.897], [1.544, 5.079, 7.447], [6.196, 0.616, 5.579], [8.997, 0.347, 9.893], [10.018, 7.414, 10.235], [0.073, 4.885, 10.892], [0.556, 6.672, 5.721], [4.553, 6.741, 14.606], [3.146, 4.696, 13.319], [10.387, 0.167, 5.846], [2.803, 8.039, 6.225], [2.924, 4.26, 7.217], [0.399, 7.668, 15.658], [10.269, 0.291, 7.457], [8.123, 8.006, 17.983], [8.572, 1.16, 21.877], [6.165, 4.515, 22.91], [1.986, 7.274, 15.391], [1.89, 6.261, 23.887], [5.111, 6.272, 21.463], [6.985, 7.771, 15.294], [1.875, 6.012, 19.942], [8.469, 2.535, 17.47], [0.507, 0.544, 16.855], [5.481, 10.284, 17.31], [8.568, 7.986, 21.949], [9.575, 1.013, 23.665], [5.078, 2.731, 21.444], [10.347, 6.46, 19.769], [6.163, 1.015, 22.917], [8.361, 2.762, 24.011], [3.22, 8.013, 23.848], [7.053, 6.267, 22.292], [4.619, 1.675, 15.842], [6.853, 3.169, 13.507], [1.89, 9.759, 23.89], [4.098, 7.99, 21.978], [7.054, 2.764, 22.292], [2.181, 2.636, 19.844], [8.359, 6.257, 24.007], [7.776, 6.241, 20.291], [7.987, 4.551, 15.44], [1.819, 4.377, 16.026], [0.0, 9.285, 19.834], [9.577, 4.513, 23.652], [2.008, 1.163, 15.524], [5.397, 3.878, 19.152], [3.216, 1.011, 23.838], [0.139, 2.755, 22.948], [3.771, 2.842, 18.384], [7.054, 9.765, 22.295], [8.671, 4.427, 21.926], [2.62, 6.166, 22.011], [8.359, 9.759, 24.018], [0.138, 6.26, 22.951], [0.137, 9.759, 22.96], [6.163, 8.015, 22.919], [0.85, 4.508, 24.724], [4.178, 4.514, 22.104], [4.16, 0.973, 22.02], [3.766, 9.498, 16.63], [9.178, 4.586, 19.945], [2.899, 2.813, 16.617], [4.285, 4.231, 15.888], [9.575, 8.013, 23.66], [8.888, 7.927, 19.845], [3.218, 4.515, 23.836], [2.25, 9.996, 17.848], [9.097, 4.568, 13.136], [2.621, 9.764, 22.023], [8.625, 4.524, 17.985], [5.694, 5.365, 17.991], [3.359, 5.997, 16.379], [5.11, 9.711, 21.464], [0.85, 1.013, 24.734], [9.429, 0.613, 20.061], [6.318, 2.417, 17.907], [0.849, 1.084, 20.424], [3.223, 1.76, 13.273], [1.889, 2.76, 23.885], [0.849, 8.007, 24.732], [7.853, 9.754, 20.34], [2.001, 9.83, 19.965], [3.497, 4.488, 20.155], [9.171, 2.504, 19.379], [2.652, 2.754, 22.0], [3.131, 7.725, 13.076], [4.227, 7.74, 17.015], [2.594, 3.956, 11.675], [0.796, 4.162, 20.085], [7.051, 3.607, 20.292], [9.098, 9.979, 12.74], [7.555, 10.173, 11.34], [1.256, 10.386, 13.285], [8.179, 9.497, 16.39], [9.835, 0.163, 15.139], [2.432, 5.949, 18.108], [4.803, 3.152, 14.008], [1.446, 2.062, 17.957], [7.47, 6.126, 17.022], [10.377, 4.353, 15.178], [1.281, 6.685, 12.334], [7.344, 1.115, 16.127], [9.989, 6.378, 15.952], [6.28, 6.527, 10.706], [3.349, 0.884, 20.128], [9.224, 0.48, 17.916], [2.81, 7.963, 20.2]]}, "structure_after_r2SCAN": {"cell_angstrom": [10.5, 10.5, 30.0], "elements": "O O Si O Si Si Si O O O O Si O O O O O O O Si O Si O Si O Si Si O O Si O Si O O O O O Si O O Si O Si Si O O Si O O O O Si Si O O O Si O Si O O O O O O O O Si O Si Si O O O O O Hf O O Hf Hf Hf O O Hf O O O O O Hf O O Hf Hf Hf Hf O O O O O Hf O Hf O O O Hf O O O O O O O Hf Hf Hf Hf Hf O Hf Hf O O O O O O Hf O O Hf O O O Hf O O Hf O O O Ce O Ce O O O Ce O Dy O O Dy O Dy Dy O O O Ce O O O", "tags": "1010111001001001011010101001001001000011101110100000010011100111011000101121211111112112222112121211112112212112222211111121211111112111122111111111111111111111111111", "positions_angstrom": [[8.934, 2.84, 10.973], [4.858, 1.587, 7.735], [5.276, 2.125, 10.892], [4.294, 5.002, 6.813], [9.933, 3.811, 11.796], [10.319, 9.962, 13.763], [6.307, 7.504, 13.906], [9.667, 4.363, 6.218], [8.791, 8.791, 8.361], [10.959, 8.478, 13.977], [9.619, 6.216, 7.881], [8.195, 3.984, 6.838], [5.848, 1.03, 11.906], [8.882, 0.385, 5.266], [7.023, 5.058, 6.482], [10.101, 2.763, 16.043], [2.601, 3.229, 6.002], [2.829, 8.507, 11.015], [3.905, 1.526, 10.126], [2.325, 1.642, 6.102], [3.317, 9.89, 14.289], [7.65, 1.052, 6.112], [4.118, 6.379, 11.044], [9.894, 7.629, 8.617], [1.099, 9.088, 16.454], [5.708, 5.776, 7.07], [1.197, 8.036, 6.342], [7.126, 6.243, 13.173], [0.794, 8.129, 7.939], [0.125, 5.529, 6.787], [4.754, 3.488, 11.577], [8.999, 10.402, 8.367], [2.305, 1.253, 7.706], [6.051, 8.495, 12.667], [0.942, 1.291, 5.36], [7.701, 0.554, 7.664], [5.988, 5.991, 8.658], [3.509, 1.893, 8.612], [6.897, 8.566, 10.141], [7.564, 4.919, 10.66], [5.996, 1.551, 16.681], [0.524, 9.231, 5.489], [7.764, 4.819, 13.711], [3.189, 7.276, 10.018], [0.745, 3.208, 12.493], [8.339, 3.732, 8.435], [2.442, 0.758, 13.894], [3.242, 3.494, 8.622], [4.696, 9.592, 7.178], [5.389, 7.23, 6.408], [7.774, 2.646, 6.059], [4.857, 0.524, 6.477], [4.173, 8.086, 7.086], [6.499, 2.53, 9.881], [3.883, 7.493, 8.58], [3.593, 0.827, 5.494], [7.808, 3.498, 9.949], [1.899, 6.3, 9.774], [0.633, 6.343, 10.804], [1.544, 5.079, 7.447], [6.196, 0.616, 5.579], [8.962, 0.312, 9.911], [10.051, 7.412, 10.235], [0.034, 4.837, 10.658], [0.556, 6.672, 5.721], [4.837, 6.888, 14.307], [3.26, 4.814, 13.301], [10.387, 0.167, 5.846], [2.803, 8.039, 6.225], [2.924, 4.26, 7.217], [0.81, 7.842, 15.47], [10.269, 0.291, 7.457], [8.376, 8.339, 17.789], [8.805, 1.515, 21.702], [6.415, 4.862, 22.733], [2.24, 7.088, 15.067], [2.14, 6.608, 23.71], [5.373, 6.623, 21.288], [7.139, 8.03, 15.197], [2.122, 6.367, 19.79], [8.633, 2.818, 17.286], [0.679, 0.588, 16.844], [5.829, 10.448, 17.053], [8.834, 8.311, 21.761], [9.826, 1.36, 23.488], [5.335, 3.079, 21.248], [10.602, 6.825, 19.605], [6.414, 1.362, 22.74], [8.612, 3.109, 23.834], [3.47, 8.36, 23.671], [7.303, 6.614, 22.115], [4.611, 1.712, 15.81], [6.895, 3.568, 13.355], [2.141, 10.106, 23.713], [4.352, 8.339, 21.814], [7.304, 3.111, 22.115], [2.33, 2.952, 19.749], [8.61, 6.604, 23.83], [8.017, 6.606, 20.051], [8.118, 4.957, 15.277], [1.956, 4.583, 16.035], [0.262, 9.697, 19.424], [9.827, 4.86, 23.475], [2.033, 1.298, 15.424], [5.536, 4.186, 18.986], [3.466, 1.358, 23.661], [0.389, 3.102, 22.772], [3.831, 3.196, 18.249], [7.304, 10.112, 22.118], [8.907, 4.771, 21.734], [2.883, 6.51, 21.846], [8.609, 10.106, 23.841], [0.388, 6.607, 22.774], [0.388, 10.106, 22.783], [6.413, 8.362, 22.742], [1.101, 4.855, 24.548], [4.433, 4.867, 21.941], [4.418, 1.318, 21.858], [3.903, 9.883, 16.379], [9.395, 4.934, 19.749], [2.922, 2.966, 16.536], [4.429, 4.288, 15.736], [9.826, 8.36, 23.484], [9.155, 8.28, 19.655], [3.468, 4.862, 23.66], [2.672, 10.401, 17.819], [9.274, 4.68, 13.035], [2.902, 10.096, 21.869], [8.837, 4.826, 17.766], [5.712, 5.656, 17.698], [3.707, 6.132, 16.317], [5.373, 10.057, 21.28], [1.1, 1.36, 24.557], [9.672, 0.986, 19.891], [6.392, 2.637, 17.833], [1.061, 1.402, 20.412], [3.222, 1.934, 13.16], [2.14, 3.107, 23.708], [1.099, 8.354, 24.555], [8.126, 10.093, 20.18], [2.26, 10.179, 19.832], [3.732, 4.849, 20.001], [9.376, 2.841, 19.202], [2.906, 3.114, 21.834], [3.089, 7.667, 13.051], [4.324, 8.092, 16.609], [2.619, 4.08, 11.667], [1.005, 4.515, 19.92], [7.249, 4.025, 20.064], [9.012, 9.902, 12.854], [7.482, 10.136, 11.387], [1.062, 10.821, 13.17], [7.968, 9.859, 16.308], [9.864, 0.024, 15.227], [2.69, 6.287, 17.959], [4.896, 3.222, 13.909], [1.504, 2.212, 17.877], [7.636, 6.443, 16.916], [10.516, 4.699, 15.151], [1.293, 6.429, 12.268], [7.413, 1.584, 15.885], [10.205, 6.76, 15.878], [6.366, 6.647, 10.645], [3.577, 1.25, 19.999], [9.303, 0.774, 17.742], [3.036, 8.303, 20.05]]}, "notes_on_the_results": {"known_limit": "Where our DFT code holds a lanthanide's 4f shell in the core, it uses pslibrary's PAW files with an added f projector. That projector was set by agreement with VASP, so a repeat in VASP isn't wholly independent. "}, "run_times": ["melt and quench of 2 cells with the learned potential PET-MAD, 64 runs (166 atoms): 2,069 to 6,482 s each on 4 vCPUs (AMD EPYC, Intel Xeon).", "r²SCAN relaxation in our DFT code, 128 runs (166 atoms): 449 to 12,205 s each on 16 vCPUs (AMD EPYC, Intel Xeon).", "HSE06 single point in our DFT code, 3 runs (166 atoms): 586 to 864 s each on 16 vCPUs (AMD EPYC, Intel Xeon)."]}